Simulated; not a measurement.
{"material": "amorphous Ga₄₄In₂₈Zn₁₇Sn₁₁ oxide", "family": "amorphous oxide semiconductors", "design": {"base": "Ga", "second": "In", "second_percent": 28, "third": "Zn", "third_percent": 17, "fourth": "Sn", "fourth_percent": 11}, "nominal_atomic_percent": {"Ga": 17.81, "In": 11.34, "O": 59.51, "Sn": 4.45, "Zn": 6.88}, "method": "One cell of this glass, which learned potentials quenched from the melt and DFT then relaxed. One cell's values scatter about the glass's. Springs kept the hot anions from pairing. So fast a quench leaves more disorder than a real glass has, and the composition may really crystallise or unmix. VASP then calculated the cells in r²SCAN+rVV10 at one k-point, without spin. A cell counts as relaxed if no force is over 0.15 eV/Å. A learned potential proposes how the ions follow a strain or a field, and directions in which it slides are pinned. That can leave one cell's modulus a fifth too high. The moduli are Voigt's averages, an upper bound. Neighbours are counted within 1.32 times the cation's usual distance to its three nearest anions, and their means are over the cations. The mean bond length averages each kind of bond's median. The formation energy is from the elements' crystals and molecules, whose runs had their own cutoff and k-meshes, with no correction. The electrons' responses are plain r²SCAN's. The spectrum is of independent electrons on a finer mesh, with the empty bands raised by HSE06's shift. Tauc's line is fitted where α is 30,000 to 200,000 per cm, and no gap is given where it ends well below the cells' lowest transitions. The index is at 633 nm, from ε∞ in a finite field, with that spectrum's dispersion.", "check_against_measurements": {"summary": "Against measurements on dense films and bulk glasses of oxides and oxynitrides, this method's mean error, and its root-mean-square error in a change, were: density 1% low and 5% (45 cases); Young's modulus 18% low and 21% (29 cases); index 1% high and 3% (34 cases); dielectric constant κ 3% low and 37% (76 cases); Tauc gap 13% low and 23% (31 cases, and 1 with no value). Over amorphous materials of all sorts, they were 1% high and 2% for 50 bond lengths, and 1% high and 13% for 53 coordination numbers. No formation energy or thermal conductivity was compared.", "properties": {"density": {"bar": "met", "least_change_taken_as_resolved": "12%"}, "Young's modulus": {"bar": "missed, with an error in a change of 21% (23% among films), against a bar of 11% and 64% for predicting no change", "least_change_taken_as_resolved": "26%"}, "refractive index": {"bar": "missed, with an error in a change of 4.1% among films, against a bar of 3.5% and 19% for predicting no change", "least_change_taken_as_resolved": "7%"}, "dielectric constant κ": {"bar": "missed, with an error in a change of 37% (45% among films), against a bar of 15% and 90% for predicting no change", "least_change_taken_as_resolved": "57%"}, "mean bond length": {"bar": "missed, with an error in a change of 2.7% among films, against a bar of 2% and 22% for predicting no change", "least_change_taken_as_resolved": "4%"}, "mean coordination number": {"bar": "missed, with an error in a change of 13% (15% among films), against a bar of 10% and 69% for predicting no change", "least_change_taken_as_resolved": "17%"}}}, "atoms_in_the_cell": {"Ga": 17, "In": 11, "O": 58, "Sn": 5, "Zn": 6}, "density_g_per_cm3": 5.963, "youngs_modulus_gpa": 114.4, "mean_coordination": 5.051, "mean_bond_length_angstrom": 2.019, "formation_energy_ev_per_atom": -1.847, "bulk_modulus_gpa": 102.001, "shear_modulus_gpa": 43.562, "failures": [], "structure_from_the_learned_potential": {"cubic_cell_side_angstrom": 10.685, "positions_angstrom": {"Ga": [[1.881, 4.739, 7.454], [2.495, 9.591, 9.037], [2.727, 7.298, 0.313], [8.483, 2.663, 6.645], [5.494, 1.553, 0.542], [5.772, 8.479, 5.766], [7.267, 0.229, 4.588], [6.912, 6.072, 6.848], [6.109, 3.129, 3.281], [2.625, 0.854, 0.817], [5.242, 9.449, 10.278], [9.47, 8.098, 4.38], [8.3, 5.547, 2.789], [5.228, 5.954, 3.952], [2.839, 8.444, 5.945], [8.54, 10.358, 9.948], [9.242, 2.474, 3.831]], "In": [[2.483, 3.832, 3.98], [0.493, 7.439, 7.853], [5.745, 0.594, 7.698], [10.277, 7.676, 0.484], [9.435, 4.802, 9.026], [1.821, 7.057, 3.253], [6.567, 3.723, 8.88], [3.742, 4.239, 1.121], [0.365, 1.891, 9.08], [4.61, 9.246, 2.742], [10.431, 10.232, 2.577]], "O": [[3.878, 8.222, 9.729], [6.366, 6.685, 8.591], [4.761, 4.5, 8.143], [1.932, 3.525, 1.931], [9.07, 9.372, 0.809], [1.735, 0.184, 2.204], [2.906, 4.333, 5.999], [7.414, 2.114, 4.032], [0.675, 0.88, 7.294], [3.879, 5.834, 10.556], [9.547, 3.416, 5.325], [3.987, 1.817, 7.018], [7.932, 4.726, 7.466], [9.58, 6.915, 9.205], [0.308, 10.314, 4.648], [3.052, 8.109, 1.949], [9.322, 2.792, 8.26], [8.626, 0.839, 5.922], [10.475, 3.636, 10.667], [2.396, 6.296, 8.251], [10.657, 8.14, 2.852], [1.791, 9.065, 7.391], [8.442, 9.552, 3.76], [1.855, 0.499, 9.845], [6.587, 2.54, 6.914], [8.86, 6.339, 4.358], [1.868, 7.084, 5.279], [0.131, 5.367, 7.192], [7.309, 0.999, 0.758], [7.858, 3.979, 10.43], [9.335, 6.027, 1.367], [9.682, 1.049, 10.348], [10.01, 8.278, 6.159], [9.328, 9.649, 8.35], [5.989, 8.663, 1.091], [5.499, 7.746, 4.085], [9.665, 1.444, 2.393], [3.685, 5.438, 3.07], [9.1, 3.814, 2.462], [6.834, 9.834, 9.21], [1.338, 8.309, 10.033], [1.281, 6.302, 1.088], [4.193, 10.474, 8.862], [4.396, 7.853, 6.852], [1.732, 2.075, 4.655], [0.719, 5.156, 3.655], [6.587, 4.999, 3.086], [4.383, 0.048, 0.898], [3.507, 2.367, 0.155], [6.081, 10.648, 3.179], [3.398, 9.6, 4.609], [1.888, 3.117, 8.31], [5.675, 5.325, 5.678], [4.638, 3.074, 4.342], [5.51, 3.082, 1.572], [5.693, 1.93, 9.403], [6.158, 10.254, 5.966], [7.369, 7.768, 6.384]], "Sn": [[10.149, 10.279, 6.48], [0.278, 4.659, 1.679], [4.781, 3.542, 6.288], [4.368, 6.529, 8.602], [8.774, 2.455, 0.75]], "Zn": [[10.266, 5.249, 5.295], [2.127, 0.286, 4.167], [7.367, 9.763, 1.917], [2.063, 1.911, 6.493], [7.881, 8.247, 8.261], [3.503, 1.952, 8.953]]}}, "structure_relaxed_by_dft": {"cubic_cell_side_angstrom": 10.67, "positions_angstrom": {"Ga": [[1.879, 4.74, 7.446], [2.485, 9.592, 9.025], [2.725, 7.29, 0.307], [8.471, 2.663, 6.636], [5.488, 1.541, 0.542], [5.765, 8.471, 5.752], [7.252, 0.243, 4.58], [6.917, 6.062, 6.81], [6.11, 3.121, 3.277], [2.611, 0.87, 0.821], [5.24, 9.436, 10.26], [9.443, 8.079, 4.384], [8.29, 5.532, 2.777], [5.218, 5.954, 3.928], [2.829, 8.429, 5.944], [8.531, 10.338, 9.94], [9.273, 2.458, 3.838]], "In": [[2.478, 3.819, 3.967], [0.485, 7.441, 7.862], [5.741, 0.599, 7.689], [10.251, 7.66, 0.485], [9.422, 4.797, 9.015], [1.821, 7.045, 3.255], [6.556, 3.733, 8.871], [3.747, 4.235, 1.114], [0.362, 1.893, 9.075], [4.596, 9.25, 2.727], [10.417, 10.202, 2.567]], "O": [[3.875, 8.217, 9.708], [6.371, 6.668, 8.569], [4.748, 4.494, 8.127], [1.934, 3.497, 1.918], [9.064, 9.355, 0.816], [1.731, 0.177, 2.211], [2.9, 4.326, 5.984], [7.428, 2.123, 4.037], [0.675, 0.88, 7.293], [3.894, 5.83, 10.537], [9.569, 3.409, 5.335], [3.976, 1.811, 6.999], [7.932, 4.712, 7.444], [9.546, 6.909, 9.198], [0.298, 10.297, 4.64], [3.044, 8.103, 1.947], [9.295, 2.778, 8.266], [8.612, 0.83, 5.932], [10.47, 3.63, 10.643], [2.394, 6.3, 8.245], [10.636, 8.109, 2.851], [1.778, 9.064, 7.377], [8.415, 9.54, 3.756], [1.829, 0.5, 9.844], [6.57, 2.538, 6.893], [8.834, 6.315, 4.362], [1.858, 7.059, 5.284], [0.123, 5.366, 7.203], [7.304, 0.983, 0.764], [7.845, 3.979, 10.426], [9.325, 6.011, 1.352], [9.667, 1.05, 10.34], [10.002, 8.255, 6.161], [9.336, 9.625, 8.349], [5.991, 8.648, 1.093], [5.495, 7.75, 4.063], [9.665, 1.432, 2.384], [3.665, 5.434, 3.056], [9.093, 3.8, 2.463], [6.829, 9.816, 9.187], [1.321, 8.299, 10.014], [1.284, 6.281, 1.074], [4.182, 10.481, 8.851], [4.392, 7.834, 6.848], [1.693, 2.077, 4.641], [0.718, 5.143, 3.646], [6.571, 4.993, 3.062], [4.363, 0.043, 0.903], [3.509, 2.372, 0.144], [6.05, 10.668, 3.172], [3.392, 9.581, 4.6], [1.883, 3.117, 8.31], [5.664, 5.311, 5.655], [4.621, 3.055, 4.327], [5.511, 3.078, 1.565], [5.711, 1.926, 9.389], [6.138, 10.249, 5.958], [7.375, 7.767, 6.362]], "Sn": [[10.14, 10.258, 6.478], [0.284, 4.642, 1.672], [4.774, 3.532, 6.273], [4.37, 6.523, 8.59], [8.756, 2.45, 0.756]], "Zn": [[10.259, 5.253, 5.302], [2.121, 0.287, 4.171], [7.359, 9.755, 1.927], [2.048, 1.915, 6.48], [7.879, 8.216, 8.258], [3.499, 1.969, 8.932]]}}, "run_times": ["melt and quench on the learned potential PET-MAD-S 1.6 (with VASP's single points, to correct its pressure), 6 runs (97 to 101 atoms): 2,196 to 3,384 s each on 16 vCPUs (AMD EPYC, Intel Xeon).", "r²SCAN+rVV10 relaxation in VASP, 6 runs (97 to 101 atoms): 719 to 6,039 s each on 16 vCPUs (AMD EPYC, Intel Xeon).", "r²SCAN response to a field in VASP, 4 runs (99 to 101 atoms): 1,200 to 2,883 s each on 16 vCPUs (AMD EPYC, Intel Xeon).", "r²SCAN+rVV10 force constants in VASP, 4 runs (99 to 101 atoms): 2,114 to 4,765 s each on 16 vCPUs (AMD EPYC).", "r²SCAN+rVV10 elastic constants in VASP, 6 runs (97 to 101 atoms): 3,080 to 8,803 s each on 16 vCPUs (AMD EPYC, Intel Xeon).", "HSE06 levels in VASP, 4 runs (99 to 101 atoms): 227 to 469 s each on 16 vCPUs (AMD EPYC, Intel Xeon).", "r²SCAN optical spectrum in VASP, 4 runs (99 to 101 atoms): 1,469 to 2,720 s each on 16 vCPUs (AMD EPYC, Intel Xeon)."]}